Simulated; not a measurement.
{"film": "amorphous Ga–Zn oxide (Ga:Zn = 1:1)", "defect": "one or two trapped holes", "series": "Trapped holes in amorphous Ga–Zn oxide (Ga:Zn = 1:1), from site to site", "method": "Plane-wave PAW DFT in our DFT code, at the one k-point (¼, ¼, ¼) and at the film's own fixed lattice. r²SCAN found the structures, with the middle of a smooth cutoff at 330 eV in the searches and then at 540 eV. HSE06, DD-PBE0 and HISS are single points at those structures, at 510 eV. DD-PBE0 has 1/ε∞ = 0.306 of exact exchange, by the film's calculated ε∞, and HISS is a double range-separated hybrid. An even number of electrons was relaxed without spin, and then tested for a lower magnetic state in r²SCAN, but not in the hybrids. \"HSE06, relaxed\" is no single point, but has each structure converged again in HSE06. At each charge DFT relaxed starting structures about the site. Where a first round of those gave a form of the wanted sort, with an even number of electrons, a learned potential proposed more. The lowest form of that sort was taken, which needn't be the lowest in the cell. Where hops were searched, it then settled, step by step, into any lower minimum that it reaches with its charge kept, either over less than 0.2 eV or, if that minimum is no hop away, by a way no higher than its lowest hop. The film wasn't annealed about it. No atom comes or goes, and charge 0 is the perfect film. At +2 two O are bonded, as a peroxide. The first starts lay within about 3.5 Å of the chosen O, and were followed wherever they relaxed to. At +1 one hole is trapped, within 4.2 Å of the chosen O, and may lie on other atoms. A single hole counts as trapped if two atoms have at least 0.45 of its spin in r²SCAN, by Hirshfeld's moments. r²SCAN tends to spread a hole, and to distort the film too little about it. It may find none where a hybrid would, and the hybrids' single points may bind one too weakly. That, or a missed form, would make the correlation energy U too low. So a hole was also relaxed in HSE06 directly, with the metals pushed back from one O near the defect, and the spin set there. It began from r²SCAN's lowest minimum, or from the form with no hole, and r²SCAN's starts may include its result. In \"HSE06, relaxed\", levels and comparisons between sites take the lower of the two forms, unless that hole went over 4.2 Å away. Where it's over 0.1 eV the lower, those comparisons leave out the other methods' values that involve this charge, as a film's means always do. They leave out those values in every method where HSE06's hole didn't stay at the defect, and r²SCAN's lies over 0.2 eV above one that spread or went elsewhere. A formation energy has the Fermi level at the same method's conduction edge and has Kumagai and Oba's correction for a charge's images. A level (q/q′) is the Fermi level at which those charges' lowest forms tie. Unless they say otherwise, levels are counted from the same method's conduction edge in the perfect cell, with its atoms at rest, so a positive one is in the band. The valence edge is that cell's highest filled level, and a level under it means that the holes would rather be in the band. Two charges' forms may lie at different places, and what is calculated from both then includes the energy of that move. The edges are from a 2×2×2 mesh through Γ. Electrons that spread over more than a quarter of the atoms are the band's, and give no value. Atoms' charges and spins, lengths and harmonic wavenumbers are r²SCAN's, the last with all but the defect's own atoms held. A free energy adds the ideal gases, those atoms' modes and an O₂'s spin states, less the chosen O's three modes for each O of the film that those atoms include or replace, and no other change in the film's vibrations or edges. To see whether the glass itself had relaxed, each of r²SCAN's forms was undone and relaxed, which can miss a gain. A form one hop away wasn't, and may include one. It's the end of a hop that was recorded, and others may end lower. In, Ga and Zn count as bonded to O, F or N within 2.65, 2.35 and 2.5 Å, and to Cl within 0.35 more. Two anions are bonded within 2.1 Å, or 2.3 with Cl. A metal's count of O leaves out an added O₂. Its bond to O is broken or made if it passes that length by 0.15 Å on both sides. Coordinates are in Å from the middle of the defect's anions, or from the O that has most of a lone hole, as are a form's distances to the chosen site and to other forms. The film's change leaves out any atom that is added or taken out, with its bonds.", "film's_making": "The film is modelled by 8 cubic, periodic and stoichiometric cells of 162 atoms, with no surface and no hydrogen of their own. A learned potential cooled each from a melt, at 10 K/ps from 1,900 to 700 K, at no pressure. r²SCAN relaxed the cells to zero pressure, though a cube keeps a shear stress of about 1 GPa, and aged them: it put a vacancy (neutral, and +2) or a proton at each O, or a hydride beside each metal atom, relaxed, undid that and relaxed again, and kept any form that was over 0.04 eV lower with no O–O or metal–metal bond. A wider search can still find lower ones. A sputtered or ALD film isn't made so, and its structure may differ.", "known_errors": "At 30 sites of ten such defects in three compositions, r²SCAN's search was repeated with up to twice the starts and other random shakes. Of their 55 forms, 51 kept their energy within 0.05 eV. The other four differed by 0.3 to 0.5 eV (20 to 35% of r²SCAN's mean gap), two each way, so a search can miss a lower form. In cells four times as large, relaxed again in r²SCAN at the lower cutoff and with no new search, 55 formation energies moved by 0.13 eV, and 39 levels by 0.12 (root mean squares; both about 9% of that gap). Those of charged added O, of two holes and of two trapped electrons moved by up to 0.5. One lone hole spread further there. At the same structures, 16 r²SCAN levels differed in VASP by 0.04 eV, and 47 formation energies by 0.08 (root mean squares; 3 and 6% of that gap). From each method's conduction edge, 27 two-electron levels of added O, and of N, F or Cl in an O's place, lay on average 0.60 eV higher in r²SCAN than in the RPA with G₀W₀'s edge, and 0.42 higher in HSE06 (20 and 14% of G₀W₀'s gap). DD-PBE0's and HISS's differed from the RPA's by 2 and 4% of it (root mean squares).", "lab_check": "No energy or level of this defect in an amorphous film was compared with a measurement, so those and their trends with composition are unchecked. We found no sound measured energy of a peroxide of In, Ga or Zn. In crystals, the enthalpies of making Li₂O₂, SrO₂ and BaO₂ from their metals' oxides and O₂ were compared with measured ones, at 298 K and with r²SCAN's harmonic modes. HSE06's were too high by 0.29 eV for each added O (a root mean square; 49% of their size), which misses our bar of 0.2 eV, DD-PBE0's by 49%, HISS's by 41% and r²SCAN's by 27%. HSE06's changes between metals were off by 17% of the measured changes, within our bar of 50%. In crystalline β-Ga₂O₃ a spin resonance is put down to a hole that traps itself on one O, though that is disputed. r²SCAN's search found none there, which is a miss. HSE06's direct relaxation was added after that, and so doesn't count, but traps one, with its level 0.14 eV (3% of the gap) over the valence edge. HSE06's gap of amorphous InGaZnO₄ is 21% under measured ones, and DD-PBE0's and HISS's are 8 to 9% over.", "cell": {"atoms": "Ga36 Zn36 O90", "side_Å": 12.71, "film's_density_g/cm³": 5.17}, "site": "cell 3, site 156, an O that was chosen for having the largest share of its cell's highest filled level in r²SCAN", "that_O_in_the_perfect_film": {"its_metals_(and_how_many_O_each_has)": "Zn at 1.89 Å (4 O), Zn at 1.90 Å (4 O), Zn at 1.91 Å (4 O)", "Bader_charge_e": -1.27, "electron's_potential_energy_over_the_mean_at_O_eV": 0.94, "atoms_within_3.5_Å_of_it_xyz": "O 0.00 0.00 0.00; Zn 0.31 1.75 0.64; Zn -0.70 -0.46 -1.71; Zn 0.57 -1.22 1.35; O -1.05 -2.44 1.30; O -2.33 0.51 -2.08; O 0.28 -0.35 3.18; O 1.67 2.82 -0.28; Zn -2.45 -1.25 1.84; O -1.35 2.94 0.83; O -0.51 -2.74 -1.87; O 2.40 -1.04 -2.28"}, "cell's_gap_eV": {"r²SCAN": 1.62, "HSE06": 2.84, "DD-PBE0": 4.11, "HISS": 3.76, "HSE06, relaxed": 2.87}, "calculated_static_permittivity_in_the_correction": 10.8, "charges": [{"charge": "+2", "starting_structures": "46, of which 6 shared their charge with a band, or had no bond to hold it", "it_is": "a peroxide ion", "bonds": ["O–O at 1.484 Å"], "its_anions": [{"atom": "O", "its_metals_(and_how_many_O_each_has)": "Ga at 1.89 Å (4 O), Ga at 2.15 Å (5 O)", "Bader_charge_e": -0.73}, {"atom": "O", "its_metals_(and_how_many_O_each_has)": "Zn at 2.08 Å (4 O), Zn at 2.13 Å (4 O), Zn at 2.17 Å (4 O)", "Bader_charge_e": -0.68}], "from_the_chosen_site_Å": 2.72, "film's_change": {"furthest_move": "O by 2.04 Å", "move_over_0.5_Å": "4 O, 4 Zn and 2 Ga", "bonds_broken": "1 Ga–O and 4 Zn–O", "bonds_made": "2 Ga–O and 2 Zn–O"}, "atoms_within_3.5_Å_xyz": "O 0.28 0.04 0.69; O -0.28 -0.04 -0.69; Ga 0.16 -1.49 1.80; Zn 0.45 -1.97 -1.21; Zn 0.29 1.78 -1.52; Zn -2.26 -0.90 -0.76; Ga 0.19 2.00 1.58; O 1.11 2.50 0.10; O -1.61 1.69 1.93; O -1.31 -2.42 -1.62; O -2.44 -1.87 0.94; O 0.11 -3.10 0.89; O 2.24 -2.24 -1.12; O 1.94 -1.55 2.34; O -0.79 -0.93 3.21; O -1.42 2.77 -1.54", "its_own_atoms'_wavenumbers_cm⁻¹": [883, 556, 400, 285, 264, 207], "formation_energy_eV": {"r²SCAN": 4.28, "HSE06": 4.84, "DD-PBE0": 5.9, "HISS": 5.72, "HSE06, relaxed": 4.85}, "of_which_the_images'_correction_in_r²SCAN_eV": 0.49}, {"charge": "+1", "starting_structures": "12, of which 11 spread the hole over many atoms", "atoms_with_at_least_0.1_of_the_hole's_spin": [{"atom": "O", "its_metals_(and_how_many_O_each_has)": "Zn at 1.90 Å (4 O), Zn at 1.91 Å (4 O)", "Bader_charge_e": -0.78, "spin": 0.78}], "from_the_chosen_site_Å": 0.18, "film's_change": {"furthest_move": "Zn by 1.03 Å", "move_over_0.5_Å": "1 Zn", "bonds_broken": "2 Zn–O", "bonds_made": "1 Ga–O and 1 Zn–O"}, "atoms_within_3.5_Å_xyz": "O 0.00 0.00 0.00; Zn 0.22 1.79 0.59; Zn 0.48 -1.31 1.31; O -1.17 -2.43 1.15; Zn -1.45 -1.02 -2.48; O 0.19 -0.36 3.06; O 1.55 2.77 -0.39; O -1.45 2.87 0.78; O -2.51 0.51 -2.19; Zn -2.63 -1.34 1.74; O 2.22 -1.07 -2.38; O 2.05 -2.32 1.61; O 0.91 2.39 2.38", "formation_energy_eV": {"r²SCAN": 2.15, "HSE06": 2.56, "DD-PBE0": 3.04, "HISS": 2.87, "HSE06, relaxed": 2.55}, "of_which_the_images'_correction_in_r²SCAN_eV": 0.12, "the_hole_as_it_relaxed_in_HSE06_directly,_with_that_method's_lengths_and_spins": {"atoms_with_at_least_0.1_of_the_hole's_spin": [{"atom": "O", "its_metals_(and_how_many_O_each_has)": "Zn at 2.02 Å (4 O), Zn at 2.06 Å (4 O), Zn at 2.16 Å (4 O)", "spin": 0.88}], "from_the_chosen_site_Å": 0.12, "from_the_other_charges'_forms_Å": {"+2": 2.8}, "film's_change": {"furthest_move": "Zn by 0.30 Å"}, "formation_energy_eV": {"HSE06, relaxed": 2.49}}}], "between_the_charges'_forms_in_r²SCAN_Å": {"+2 and +1": 2.6}, "levels_from_the_conduction_edge_eV": {"(+2/0)": {"r²SCAN": -2.14, "HSE06": -2.42, "DD-PBE0": -2.95, "HISS": -2.86, "HSE06, relaxed": -2.43}, "(+2/+1)": {"r²SCAN": -2.12, "HSE06": -2.28, "DD-PBE0": -2.86, "HISS": -2.84, "HSE06, relaxed": -2.37}, "(+1/0)": {"r²SCAN": -2.15, "HSE06": -2.56, "DD-PBE0": -3.04, "HISS": -2.87, "HSE06, relaxed": -2.49}}, "those_levels_over_the_valence_edge_eV": {"(+2/0)": {"r²SCAN": -0.52, "HSE06": 0.43, "DD-PBE0": 1.16, "HISS": 0.9, "HSE06, relaxed": 0.44}, "(+2/+1)": {"r²SCAN": -0.51, "HSE06": 0.57, "DD-PBE0": 1.26, "HISS": 0.92, "HSE06, relaxed": 0.5}, "(+1/0)": {"r²SCAN": -0.53, "HSE06": 0.29, "DD-PBE0": 1.07, "HISS": 0.89, "HSE06, relaxed": 0.38}}, "correlation_energy_U,_the_second_electron's_level_less_the_first's_eV": {"r²SCAN": -0.03, "HSE06": -0.28, "DD-PBE0": -0.19, "HISS": -0.03, "HSE06, relaxed": -0.12}, "notes": ["At charge +1, r²SCAN's search also reached a form that is 0.33 eV lower, but isn't counted, as it spreads its hole over many atoms.", "In r²SCAN the level (+2/0) is under the valence edge, so that charge's holes would rather be in the band.", "In r²SCAN the level (+2/+1) is under the valence edge, so that charge's holes would rather be in the band.", "In r²SCAN the level (+1/0) is under the valence edge, so that charge's holes would rather be in the band."], "note_on_the_runs": "A run of rough relaxations has up to four, with the time of all and the steps of the longest.", "run_times": ["rough r²SCAN relaxations of a search, in our DFT code, 33 runs (162 atoms): 104 to 1,582 s each on 4 vCPUs (AMD EPYC, Intel Xeon).", "relaxations with a learned potential, and not DFT (162 atoms): 5 s on one shared H100.", "r²SCAN relaxation and single point, in our DFT code, 3 runs (162 atoms): 393 to 708 s each on 8 vCPUs (AMD EPYC, Intel Xeon).", "single points in HSE06, DD-PBE0, HISS, with the search for lower states, in our DFT code, 3 runs (162 atoms): 36 to 142 s each on one H100.", "HSE06 relaxation and single point, in our DFT code, 4 runs (162 atoms): 20 to 55 s each on one H100.", "r²SCAN force constants by finite differences, in our DFT code, 2 runs (162 atoms): 296 to 589 s each on 8 vCPUs (AMD EPYC, Intel Xeon).", "single points in r²SCAN, HSE06, DD-PBE0, HISS, with the search for lower states, in our DFT code (162 atoms): 125 s on one H100.", "single points in HSE06, with the search for lower states, in our DFT code (162 atoms): 37 s on one H100."]}